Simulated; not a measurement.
{"formula": "NiCoCr4S8", "space_group": "F-43m", "property": "surface energy and band edges", "of": {"face": "(1 0 0)", "terminations": ["Ni, with Cr2S4 at 1.13 Å beneath it as cut", "Cr2S4, with Co at 1.24 Å, Cr2S4 at 2.45 Å and Ni at 3.58 Å beneath it as cut"]}, "method": {"name": "r²SCAN on a slab, with HSE06 for the band edges that are marked so", "program": "dft", "known_error": "Magnets with a gap are untested, and on ten faces of other crystals ionisation energies were on average 0.8 eV too low in r²SCAN and 0.4 eV off in HSE06, and up to 1.7 and 1.1 too low."}, "notes": ["The slab was started in the crystal's magnetic order, and no other was tried at the face.", "The band edges given are the crystal's own.", "The surface stress is rough: in our test on one face of a metal, it went from 0.8 to 1.9 N/m with the mesh and the thickness.", "The moments are sizes, for each element's outermost atoms, however deep those lie. Each is within a sphere whose radius is about 0.4 of its atom's shortest bond, so a change in that bond at the face changes the value by that alone.", "The cut breaks 8.1 Cr–S (2.38 to 2.40 Å) and 4.0 Ni–S (2.28 Å) bonds per nm², for the two new faces together.", "The slab's two sides differ, so its energy and stress are their means, and any pair of numbers is in the order of the terminations.", "The slab's atoms weren't shaken in DFT, so any distortion that orders the orbitals at the face may have been missed. In our tests with a U on six faces whose ions have a choice of orbitals, shaking lowered two surface energies, by 12 and 23%.", "The slab is bare and stoichiometric. A learned potential (PET-OMat) chose its cut and starting positions, from which r²SCAN relaxed it, with its middle held. A reconstruction may have been missed.", "The remaining notes are on the crystal's structure and ground state.", "r²SCAN's large moments can open a gap in a chalcogenide or pnictide of Fe, Co or Ni that is really a metal, as FeSe is, though a real gap may also be over twice as wide.", "r²SCAN can choose the wrong magnetic order, or give one to a crystal that really has none."], "caution": "Some of these results are doubtful; see the notes after them.", "values": {"mean_surface_energy_J_per_m2": 0.78, "ionisation_energy_eV": [5.56, 6.01], "electron_affinity_eV": [5.27, 5.72], "ionisation_energy_hse06_eV": [6.33, 6.8], "electron_affinity_hse06_eV": [4.92, 5.4], "work_function_eV": [5.37, 5.82], "mean_tensile_surface_stress_averaged_over_directions_N_per_m": 0.1, "outer_atoms_move_out_from_slab_middle_A": [{"Ni": -1.89}, {"S": -0.03, "Cr": -0.28}], "moment_within_spheres_of_topmost_atoms_μB": [{"Ni": 0.97, "Cr": 2.6, "Co": 2.27}, {"Ni": 1.3, "Cr": 2.6, "Co": 2.34}], "their_moment_within_spheres_in_the_crystal_μB": [{"Ni": 1.33, "Cr": 2.67, "Co": 2.28}, {"Ni": 1.33, "Cr": 2.67, "Co": 2.28}]}, "structure": {"cell": {"a": 9.884}, "sites": [["Ni", "4a", 0, 0, 0], ["Co", "4c", 0.25, 0.25, 0.25], ["Cr", "16e", 0.6251, 0.6251, 0.6251], ["S", "16e", 0.3828, 0.3828, 0.3828], ["S", "16e", 0.8676, 0.8676, 0.8676]], "relaxed_in": "r²SCAN", "starting_structure": "a calculated one from the Materials Project", "slab": {"atoms": 84, "thickness_A": 29.3, "surface_cell": {"a": 6.96, "b": 7.1, "gamma": 90.0}}}, "ground_state": {"method": "r²SCAN", "program": "dft", "energy_above_hull_meV_per_atom": 2, "magnetic_order": "ferrimagnetic"}, "notes_on_the_results": {"notes": ["Relaxing forms new Ni–S bonds of 2.31 Å in place of severed ones.", "It moves Ni atoms by up to 1.9 Å, so the values are of a face that has rearranged, and may no longer end as it was cut.", "The slab has no gap. That may be because its faces have states of their own or charge passes between them, but also because its d or f electrons have filled other orbitals than in the crystal, so all its values are doubtful.", "HSE06 was run on a mesh that is coarse for a slab with no gap, so its band edges are less sure.", "The surface stress isn't converged with thickness: a thinner slab gives 0.3 N/m.", "Another cut of this face gives 0.8 J/m², as the mean of its two sides.", "The remaining notes are on the crystal's structure and ground state.", "A distortion to a lower symmetry strains the crystal by up to 1.6% and shifts atoms by up to 0.08 Å, which is averaged out in the structure that is given."]}, "run_times": {"this_property": ["The learned potential PET-OMat, first guess at the structure, which DFT may not use (28 atoms): 11 s on 4 vCPUs (Intel Xeon).", "The learned potential PET-OMat, screening and relaxations of candidate slabs, 5 runs: from 8 s (at most 96 atoms) to 4.0 min (at most 96 atoms, 5 faces) on 16 vCPUs, summing to 13 min.", "r²SCAN single point, 28 runs (spin-polarised): from 48 s (28 atoms, 75 k-points) to 33 min (112 atoms, 24 k-points, cell with vacuum) on 16 vCPUs, summing to 3.8 h.", "r²SCAN single point, 2 runs (168 atoms, 24 k-points, spin-polarised, cell with vacuum): 24 to 25 min each on 32 vCPUs (Intel Xeon).", "r²SCAN relaxation in a fixed cell, 15 runs (spin-polarised, cell with vacuum): from 2.5 min (56 atoms, 16 k-points, 5 steps) to 23 min (112 atoms, 6 k-points, 15 steps) on 16 vCPUs (Intel Xeon), summing to 2.7 h.", "r²SCAN relaxation in a fixed cell, 3 runs (168 atoms, spin-polarised, cell with vacuum): from 11 min (6 k-points, 7 steps) to 27 min (12 k-points, 7 steps) on 32 vCPUs (Intel Xeon), summing to 59 min.", "HSE06 single point with band energies (14 atoms, 3×3×3 k-mesh, bands at 6 k-points, spin-polarised): 77 s on 16 vCPUs (Intel Xeon).", "r²SCAN single point with band energies, 2 runs (14 atoms, bands at 1 k-point, spin-polarised): 25 s (3×3×3 k-mesh) and 43 s (75 k-points) on 4 vCPUs (Intel Xeon).", "r²SCAN single point with band energies (84 atoms, 48 k-points, bands at 14 k-points, spin-polarised, cell with vacuum): 21 min on 16 vCPUs (Intel Xeon).", "r²SCAN single point with band energies (168 atoms, 24 k-points, bands at 12 k-points, spin-polarised, cell with vacuum): 32 min on 32 vCPUs (Intel Xeon).", "HSE06 single point, 4 runs (56 atoms, 9 k-points, spin-polarised, cell with vacuum): 11 to 30 min each on 16 vCPUs, summing to 74 min.", "HSE06 single point, 2 runs (112 atoms, 6 k-points, spin-polarised, cell with vacuum): 38 to 78 min each on 32 vCPUs (Intel Xeon).", "Together these used 270 vCPU-hours.", "These runs were for 6 cuts of its faces together."]}}